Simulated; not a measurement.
{"step": "cyclo[CH2CH2CHCHCH2CHCHCH]* + O* → cyclo[CCH2CH2CHCHCHCH2CH]* + OH*", "face": "Ir(100)", "about": "Part of a network of reactions for the thermal atomic layer deposition of Ir on itself. The slab was cut from the crystal at rev-vdW-DF2's lattice (a = 3.859 Å), and is 7.7 Å thick, with its lowest 60% of atoms held. In rev-vdW-DF2 its surface energy is 22% above that of the lowest face that was tried, (111). In rev-vdW-DF2's tests of this slab with Cl, CO and an adatom, a finer k-mesh than the energies' moved an energy of adsorption by up to 0.009 eV (0.5%), a wider cell (where the site was the same) by 0.02 eV (0.9%), and more held layers by 0.06 eV (3.3%), where the percentages are of those energies' mean size. This face is as it was cut. A real clean Ir(100) takes on a denser, nearly hexagonal top layer, which many adsorbates undo, and which wasn't calculated.", "method": "Plane-wave PAW DFT in our DFT code. rev-vdW-DF2 made the structures and vibrations, from starts that learned potentials proposed, and r²SCAN+rVV10, optB88-vdW and RPBE are single points on those structures. optB88-vdW is close kin to rev-vdW-DF2, so their agreement shows little, and RPBE has no dispersion, so it binds large fragments too weakly. A star marks what is adsorbed. Each fragment is alone in its cell on a clean face, where a film that grows is crowded and rough. Energies are electronic, with no zero-point energy unless they say so. The slab is Ir80, with its lowest 48 atoms held, in a cell of 1.19 nm² by 25 Å, with a dipole correction. Its k-mesh is 2×2 shifted for structures and 3×3 shifted for energies, which are extrapolated from a Gaussian smearing of 0.2 eV. Each energy had a search for lower electronic states. rev-vdW-DF2's also tested for a magnet, and the other methods have spin only where it found one. Wavenumbers are with the slab held still, so by the reduced mass the stretch of a bond to one of its atoms is too low, by up to about half where that atom is much the lighter. Reactants and products are each at their lowest found, and apart, from runs that aren't among those timed here. Atoms count as bonded within 1.22 times the sum of their covalent radii plus 0.1 Å, and hollows of different stacking aren't told apart.", "search": "The learned potential PET-MAD began 18 scans and 40 guesses with the bonds half made, and refined the lowest, which it also tried at 24 other places. Another learned potential climbed from 32 copies of the lowest tops. DFT tried 1 of the lowest paths, and a lower one may exist. Moves between sites and conformers are taken to be faster than the step. One calculator jumped between all these structures, which is the likely cause of any warning on its trajectory's energy.", "known_errors": ["Against 15 barriers of small molecules on Ru, Rh, Ir and NiAl, derived from measurements (three are those of functionals that match molecular beams, one of them RPBE), the mean absolute error was 0.41 eV (46% of the mean size) in rev-vdW-DF2, 0.50 (55%) in r²SCAN+rVV10, 0.35 (39%) in optB88-vdW and 0.16 (18%) in RPBE. On average rev-vdW-DF2 put the 7 from the gas 0.56 eV (77%) too low, the 5 splittings on the surface 0.29 eV (31%) too low and the 3 recombinations 0.28 eV (22%) too high. In rev-vdW-DF2, 29 differences between them of over 0.2 eV (0.87 on average) were 58% off, and 86% had the right sign. So rev-vdW-DF2 missed our pass mark (0.2 eV and 25%, with differences under 50% off and 85% right in sign). RPBE met it. Trends between faces are barely tested. No measured case had a halogen, a precursor or a large ligand, or was on Mo or a silicide.", "A random 162 steps were searched again on PET-MAD alone, about three times as hard and from another seed. In rev-vdW-DF2 its top was over 0.1 eV lower (about 14% of a typical barrier) in 24, and that much higher in 11. Only 10 of the lower ones were converged saddles that lead to the products, and those were at most 0.5 eV lower.", "As a test of the program alone, VASP made r²SCAN+rVV10 single points on the same structures for 1099 steps of smaller fragments without spin. Its barriers differed from our DFT code's by a mean 0.004 eV (0.6% of their mean size), and by at most 0.03."], "outcome": "The top is a saddle that was converged on DFT's forces, with a negative curvature along its mode. DFT relaxations from its two sides gave the structures before and after it. Those could stop at 0.05 eV/Å, so either may be a shelf and no true minimum.", "top_above_the_reactants_eV": {"rev-vdW-DF2": 0.65, "r²SCAN+rVV10": 0.67, "optB88-vdW": 0.71, "RPBE": 0.76, "range": "0.11 eV, 16% of their mean size (0.06 eV without RPBE)"}, "reaction_energy_eV": {"rev-vdW-DF2": -0.15, "r²SCAN+rVV10": -0.24, "optB88-vdW": -0.12, "RPBE": -0.14, "range": "0.12 eV, 74% of their mean size (0.12 eV without RPBE)", "signs": "agree"}, "rates": {"about": "By transition-state theory, at kT/h over the highest in free energy of the top and the two sides, with no tunnelling, diffusion or count of equivalent paths. Where two fragments meet, a constant is per site, and is to be multiplied by both coverages. The adsorbate's atoms vibrate harmonically on a rigid slab, with imaginary modes and those under 50 cm⁻¹ raised to that, which understates the entropy of what is loosely bound.", "°C": [200, 300, 400], "forward": {"rev-vdW-DF2_zero_point_change_to_the_top_eV": -0.15, "rev-vdW-DF2_prefactor_over_the_top_at_300_°C_per_s": "3.1e+12", "log10_rate_constant_per_s": {"rev-vdW-DF2": [7.1, 8.1, 8.8], "r²SCAN+rVV10": [6.8, 7.9, 8.6], "optB88-vdW": [6.5, 7.5, 8.3], "RPBE": [5.9, 7.1, 7.9], "range": [1.2, 1.0, 0.9], "range_without_RPBE": [0.6, 0.6, 0.5]}}, "backward": {"rev-vdW-DF2_zero_point_change_to_the_top_eV": -0.13, "rev-vdW-DF2_prefactor_over_the_top_at_300_°C_per_s": "2.4e+12", "log10_rate_constant_per_s": {"rev-vdW-DF2": [5.3, 6.5, 7.4], "r²SCAN+rVV10": [4.1, 5.5, 6.5], "optB88-vdW": [4.9, 6.3, 7.2], "RPBE": [4.1, 5.6, 6.6], "range": [1.2, 1.0, 0.9], "range_without_RPBE": [1.2, 1.0, 0.9]}}}, "in_rev-vdW-DF2": {"apart": {"cyclo[CH2CH2CHCHCH2CHCHCH]*": "C to 1 Ir (×5)", "O*": "O to 2 Ir", "cyclo[CCH2CH2CHCHCHCH2CH]*": "C to 1 Ir (×5)", "OH*": "O to 2 Ir"}, "along_the_path": {"before": {"eV_against_the_top_on_the_structures_mesh": -0.58, "parting_C10–H11_Å": 1.1, "forming_H11–O20_Å": 2.1, "bonded": "C to 1 Ir (×5); O to 2 Ir"}, "top": {"eV_against_the_top_on_the_structures_mesh": 0.0, "parting_C10–H11_Å": 1.35, "forming_H11–O20_Å": 1.24, "bonded": "C to 1 Ir (×5); O to 2 Ir"}, "after": {"eV_against_the_top_on_the_structures_mesh": -0.57, "parting_C10–H11_Å": 2.33, "forming_H11–O20_Å": 0.98, "bonded": "C to 1 Ir (×5); O to 2 Ir"}}, "at_the_top": {"bonds_to_the_slab_Å": {"C1–Ir(s)": [2.37], "C3–Ir(s)": [2.15], "C8–Ir(s)": [2.11], "C10–Ir(s)": [2.04], "C18–Ir(s)": [2.19], "O20–Ir(s)": [2.02, 2.03]}, "own_bonds_Å": {"C1–C3": 1.47, "C3–C5": 1.52, "C5–C8": 1.52, "C8–C10": 1.49, "C10–H11": 1.35, "C10–C12": 1.51, "C12–C15": 1.54, "C1–C18": 1.44, "C15–C18": 1.52, "H11–O20": 1.24}, "bader_charge_e": -0.72, "bader_charges_e": {"C1": -0.1, "C3": -0.08, "C5": 0.06, "C8": -0.1, "C10": -0.27, "C12": 0.04, "C15": 0.05, "C18": -0.09, "O20": -0.84}, "work_function_eV": {"clean": 5.81, "with_it": 4.7}, "d_band_centre_of_the_bonded_atoms_when_clean_eV": -2.02, "largest_move_of_a_slab_atom_Å": 0.15, "wavenumbers_cm-1": "1437i 87 129 156 170 236 284 304 315 332 363 384 405 475 516 524 572 615 636 704 726 795 798 813 872 901 913 947 986 994 1012 1025 1095 1127 1134 1190 1202 1207 1230 1273 1286 1312 1328 1332 1351 1382 1391 1399 1420 1428 2847 2892 2894 2908 2924 2952 2954 2961 2976 2990", "structure_Å": "C1 0.00 0.00 2.15; H2 -1.10 0.02 2.14; C3 0.55 1.36 2.19; H4 -0.23 2.05 2.55; C5 1.89 1.71 2.79; H6 1.92 1.35 3.85; H7 1.95 2.81 2.84; C8 3.13 1.23 2.06; H9 4.01 1.78 2.45; C10 3.40 -0.23 1.97; H11 4.74 -0.08 1.83; C12 3.04 -1.10 3.15; H13 3.84 -1.84 3.31; H14 3.03 -0.46 4.06; C15 1.72 -1.88 3.06; H16 1.92 -2.87 2.60; H17 1.38 -2.09 4.09; C18 0.51 -1.33 2.32; H19 -0.32 -2.03 2.48; O20 5.89 0.22 1.51; Ir(s) 0.50 -1.15 0.14; Ir(s) 0.50 1.66 0.06; Ir(s) 3.21 1.68 0.00; Ir(s) 3.25 -1.05 0.11; Ir(s) 6.03 -1.18 0.05; Ir(s) 5.98 1.68 0.09"}}, "run_times": ["a search for a fragment's poses with the learned potential PET-MAD (99 atoms): 884 s on 16 vCPUs (AMD EPYC).", "a search for a step's saddles with the learned potential PET-MAD (100 atoms): 2,397 s on 16 vCPUs (Intel Xeon).", "rev-vdW-DF2 search for a saddle and its ends in our DFT code, with the learned potential PET-MAD choosing the steps (100 atoms): 656 s on 16 vCPUs (Intel Xeon).", "rev-vdW-DF2 relaxation of a slab in our DFT code (80 atoms): 58 s on 16 vCPUs (Intel Xeon).", "rev-vdW-DF2 single point on a slab in our DFT code, with a search for lower electronic states, 3 runs (80 to 100 atoms): 29 to 1,294 s each on 16 vCPUs (AMD EPYC, Intel Xeon).", "r²SCAN+rVV10 single point on a slab in our DFT code, with a search for lower electronic states, 2 runs (80 to 100 atoms): 193 to 255 s each on 16 vCPUs (AMD EPYC).", "optB88-vdW single point on a slab in our DFT code, with a search for lower electronic states, 2 runs (80 to 100 atoms): 49 to 79 s each on 16 vCPUs (AMD EPYC).", "RPBE single point on a slab in our DFT code, with a search for lower electronic states, 2 runs (80 to 100 atoms): 56 to 189 s each on 16 vCPUs (AMD EPYC, Intel Xeon).", "searches for saddles and their ends with a learned potential, and not DFT (100 atoms): 14 s on one shared H100.", "rev-vdW-DF2 force constants of an adsorbate by finite differences in our DFT code, 4 runs (100 atoms): 582 to 2,776 s each on 16 vCPUs (AMD EPYC, Intel Xeon)."]}